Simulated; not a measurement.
{"formula": "Si3N4", "space_group": "Fd-3m", "property": "point defect", "of": {"defect": "P on Si's site", "site": ["Si", "8a", 0.125, 0.125, 0.125]}, "method": {"name": "HSE06 supercell at one k-point, with the atoms held where r²SCAN left them after a search in PBEsol, and corrected for its size", "program": "VASP 6.6.1, with our DFT code for the band gap and the permittivities, and pydefect 0.10.1 for the correction"}, "notes": ["Only the nearest neighbours are listed, so longer bonds may be left out.", "The remaining notes are on the crystal's structure and ground state.", "The gap in r²SCAN is typically 20 to 30% too narrow, by our tests."], "caution": "Some of these results are doubtful; see the notes after them.", "values": {"host_band_gap_eV": 4.75, "stable_charges": [1, -1], "transition_levels": [{"charges": "+1/-1", "above_valence_band_eV": 4.24, "below_conduction_band_eV": 0.51}]}, "structure": {"origin_choice": 2, "cell": {"a": 7.73}, "sites": [["Si", "8a", 0.125, 0.125, 0.125], ["Si", "16d", 0.5, 0.5, 0.5], ["N", "32e", 0.2574, 0.2574, 0.2574]], "relaxed_in": "r²SCAN", "starting_structure": "a calculated one from the Open Quantum Materials Database"}, "ground_state": {"method": "r²SCAN", "program": "our DFT code", "energy_above_hull_meV_per_atom": 161, "magnetic_order": "none"}, "notes_on_the_results": {"notes": ["Charges from +1 to −1 were calculated, in a supercell of 84 atoms whose images lie 9.5 Å apart. There, at one mean-value k-point, away from Γ, VASP relaxed eleven defect structures with PBEsol, and then, with r²SCAN, the best at each charge that the defect held. A relaxation stops, often at its first step in the second functional, once it is predicted to gain under 4 meV more in the first or 8 meV in the second, and that gain is counted. One that runs out of steps may have up to 50 meV left. The size correction (after Kumagai and Oba) uses a static permittivity of 12.0. Of two sites it is on the one that is lowest at a charge of +1, by 0.06 eV in PBEsol. Its other charges were started only there, and on another site its levels may differ.", "VASP then ran HSE06 on four of the defect's structures and on the perfect cell, with the atoms held. Those are the states that were stable in r²SCAN or might become so, and the hybrid hasn't tested any other charge. The valence-band top is the perfect cell's highest level, moved by r²SCAN's step from its k-point to the true top, and the gap of 4.8 eV is HSE06's by our DFT code.", "As the Fermi level rises through the gap, the defect's charge goes from +1 to −1. (+1/−1) lies 4.24 eV above the valence-band top and 0.51 eV below the conduction-band bottom. It takes more than one electron at once (negative U), and there the charge 0 lies 0.47 eV higher by a hydrogen-like estimate.", "Counting from the valence-band top, the study from r²SCAN's energies, in the same gap, has (+1/−1) at 4.34 eV.", "At a charge of +1, it has 4 N at 1.69 Å, where Si had 4 N at 1.77 Å. At a charge of −1, it has 3 N at 1.70 Å, where Si had 4 N at 1.77 Å (of which 1 N is now 2.66 Å away), and lies 0.8 Å off the site.", "HSE06 often makes so wide a gap too narrow, by a few tenths of an eV or, in the widest, by over 2 eV, so levels may lie further from one edge or both than is given, and one just inside the true gap may be missed.", "The remaining notes are on the crystal's structure and ground state.", "The crystal lies 161 meV per atom above another structure of this formula, a measured one (COD 2102550) in space group P6_3/m."], "on_the_method": {"known_error": "Twenty donors' levels were 0.13 eV from measured ones on average, but the eight deeper than 0.1 eV were 0.3 off and the worst 1.2."}}, "run_times": {"this_property": ["Our DFT code, r²SCAN single point (14 atoms, 5×5×5 k-mesh): 6 s on 4 vCPUs (AMD EPYC).", "Our DFT code, HSE06 single point with band energies (14 atoms, 4×4×4 k-mesh, bands at 1 k-point): 15 s on 16 vCPUs (AMD EPYC).", "Our DFT code, r²SCAN single point with band energies (14 atoms, 6×6×6 k-mesh, bands at 4 k-points): 5 s on 4 vCPUs (AMD EPYC).", "Our DFT code, r²SCAN DFPT Γ-point phonons, permittivity and Born charges with their ground state (14 atoms, 5×5×5 k-mesh, further k-points of its own for the field's response): 12 s on 16 vCPUs (AMD EPYC).", "pydefect, finite-size charge corrections, 16 runs: 2 to 3 s each on 4 vCPUs, summing to 38 s.", "Its runs, timed or not, include those on the perfect crystal, and the semilocal search for the defect's structures."]}}